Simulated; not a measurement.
{"series": "Ions by the loss of H from PH₃₋ₙFₙ, in the gas", "what_changes": "the number of H ligands that F replaces, n", "about": "These values are gathered from the members' own records, and the series may have further members that aren't given here. A pair of members is compared in the methods that have both. The methods disagree on it if two put it in opposite orders, each by more than any stated margin, and it's otherwise too close to tell if one is within that margin. Signs are counted likewise. A percentage is null where the mean size is within the margin. Agreement between methods doesn't show that they're right.", "quantities": [{"quantity": "the threshold at 0 K of dissociative attachment, with the electron on what is lost, in eV", "methods_and_checks": ["A threshold is the least energy that an electron has to bring for the parts at rest, with no barrier or resonance calculated, and a negative one means that the step gives out energy. Single points in PySCF, in a triple-zeta basis with diffuse functions (quadruple zeta for CCSD(T)), on ωB97X-D3(BJ) structures, with a shared spin–orbit shift and, unless the value is vertical, zero-point energy. A member may never have been made. Each ion has the lowest form that any start reached. Other isomers weren't searched for, and may lie lower. Thresholds of attachment aren't checked against measurements."], "members": [{"member": "e⁻ + PH3 → PH2 + H⁻", "ωB97M-V": 2.74, "PBE0-D3(BJ)": 2.78, "r²SCAN-D4": 2.67, "B2GP-PLYP-D3(BJ)": 2.87, "CCSD(T)": 2.75}, {"member": "e⁻ + PH2F → PHF + H⁻", "ωB97M-V": 2.56, "PBE0-D3(BJ)": 2.59, "r²SCAN-D4": 2.5, "B2GP-PLYP-D3(BJ)": 2.71, "CCSD(T)": 2.59}, {"member": "e⁻ + PHF2 → PF2 + H⁻", "ωB97M-V": 2.39, "PBE0-D3(BJ)": 2.41, "r²SCAN-D4": 2.32, "B2GP-PLYP-D3(BJ)": 2.55, "CCSD(T)": 2.46}], "agreement": {"margin": 0.05, "all methods": {"on_each_member's_sign": {"agree": 3, "disagree": 0}, "on_each_pair's_order": {"agree": 3, "disagree": 0}}, "PBE0-D3(BJ) against ωB97M-V": {"on_each_member's_sign": {"agree": 3, "disagree": 0}, "on_each_pair's_order": {"agree": 3, "disagree": 0}, "mean_difference": 0.03, "mean_absolute_difference_as_percent_of_the_mean_size": 1.2, "mean_absolute_difference_in_changes_between_members_as_percent_of_their_mean_size": 5.7}, "r²SCAN-D4 against ωB97M-V": {"on_each_member's_sign": {"agree": 3, "disagree": 0}, "on_each_pair's_order": {"agree": 3, "disagree": 0}, "mean_difference": -0.0667, "mean_absolute_difference_as_percent_of_the_mean_size": 2.6, "mean_absolute_difference_in_changes_between_members_as_percent_of_their_mean_size": 2.9}, "B2GP-PLYP-D3(BJ) against ωB97M-V": {"on_each_member's_sign": {"agree": 3, "disagree": 0}, "on_each_pair's_order": {"agree": 3, "disagree": 0}, "mean_difference": 0.147, "mean_absolute_difference_as_percent_of_the_mean_size": 5.7, "mean_absolute_difference_in_changes_between_members_as_percent_of_their_mean_size": 8.6}, "CCSD(T) against ωB97M-V": {"on_each_member's_sign": {"agree": 3, "disagree": 0}, "on_each_pair's_order": {"agree": 3, "disagree": 0}, "mean_difference": 0.0367, "mean_absolute_difference_as_percent_of_the_mean_size": 1.4, "mean_absolute_difference_in_changes_between_members_as_percent_of_their_mean_size": 17.1}}}, {"quantity": "the threshold at 0 K of dissociative ionisation, in eV", "methods_and_checks": ["A threshold is the least energy that an electron has to bring for the parts at rest, with no barrier or resonance calculated, and a negative one means that the step gives out energy. Single points in PySCF, in a triple-zeta basis with diffuse functions (quadruple zeta for CCSD(T)), on ωB97X-D3(BJ) structures, with a shared spin–orbit shift and, unless the value is vertical, zero-point energy. A member may never have been made. Each ion has the lowest form that any start reached. Other isomers weren't searched for, and may lie lower. The check that follows covers only the members that are marked as within it. On 16 measured thresholds of dissociative ionisation (of halomethanes, three hydrides and three carbonyls), ωB97M-V is off by a mean of 0.25 eV (2.1%), which passes the limit of 3% that was set beforehand, as do its trends."], "members": [{"member": "e⁻ + PH3 → PH2⁺ + H + 2 e⁻", "ωB97M-V": 13.18, "PBE0-D3(BJ)": 13.35, "r²SCAN-D4": 13.51, "B2GP-PLYP-D3(BJ)": 13.18, "CCSD(T)": 13.26}, {"member": "e⁻ + PH2F → PHF⁺ + H + 2 e⁻", "ωB97M-V": 12.56, "PBE0-D3(BJ)": 12.7, "r²SCAN-D4": 12.79, "B2GP-PLYP-D3(BJ)": 12.58, "CCSD(T)": 12.64}, {"member": "e⁻ + PHF2 → PF2⁺ + H + 2 e⁻", "ωB97M-V": 11.88, "PBE0-D3(BJ)": 12.02, "r²SCAN-D4": 12.03, "B2GP-PLYP-D3(BJ)": 11.93, "CCSD(T)": 12.0}], "agreement": {"margin": 0.05, "all methods": {"on_each_member's_sign": {"agree": 3, "disagree": 0}, "on_each_pair's_order": {"agree": 3, "disagree": 0}}, "PBE0-D3(BJ) against ωB97M-V": {"on_each_member's_sign": {"agree": 3, "disagree": 0}, "on_each_pair's_order": {"agree": 3, "disagree": 0}, "mean_difference": 0.15, "mean_absolute_difference_as_percent_of_the_mean_size": 1.2, "mean_absolute_difference_in_changes_between_members_as_percent_of_their_mean_size": 2.3}, "r²SCAN-D4 against ωB97M-V": {"on_each_member's_sign": {"agree": 3, "disagree": 0}, "on_each_pair's_order": {"agree": 3, "disagree": 0}, "mean_difference": 0.237, "mean_absolute_difference_as_percent_of_the_mean_size": 1.9, "mean_absolute_difference_in_changes_between_members_as_percent_of_their_mean_size": 13.8}, "B2GP-PLYP-D3(BJ) against ωB97M-V": {"on_each_member's_sign": {"agree": 3, "disagree": 0}, "on_each_pair's_order": {"agree": 3, "disagree": 0}, "mean_difference": 0.0233, "mean_absolute_difference_as_percent_of_the_mean_size": 0.2, "mean_absolute_difference_in_changes_between_members_as_percent_of_their_mean_size": 3.8}, "CCSD(T) against ωB97M-V": {"on_each_member's_sign": {"agree": 3, "disagree": 0}, "on_each_pair's_order": {"agree": 3, "disagree": 0}, "mean_difference": 0.0933, "mean_absolute_difference_as_percent_of_the_mean_size": 0.7, "mean_absolute_difference_in_changes_between_members_as_percent_of_their_mean_size": 3.1}}}, {"quantity": "the threshold at 0 K of dissociative attachment, with the electron on what remains, in eV", "methods_and_checks": ["A threshold is the least energy that an electron has to bring for the parts at rest, with no barrier or resonance calculated, and a negative one means that the step gives out energy. Single points in PySCF, in a triple-zeta basis with diffuse functions (quadruple zeta for CCSD(T)), on ωB97X-D3(BJ) structures, with a shared spin–orbit shift and, unless the value is vertical, zero-point energy. A member may never have been made. Each ion has the lowest form that any start reached. Other isomers weren't searched for, and may lie lower. Thresholds of attachment aren't checked against measurements."], "members": [{"member": "e⁻ + PH3 → PH2⁻ + H", "ωB97M-V": 2.28, "PBE0-D3(BJ)": 2.22, "r²SCAN-D4": 2.23, "B2GP-PLYP-D3(BJ)": 2.28, "CCSD(T)": 2.25}, {"member": "e⁻ + PH2F → PHF⁻ + H", "ωB97M-V": 2.28, "PBE0-D3(BJ)": 2.24, "r²SCAN-D4": 2.27, "B2GP-PLYP-D3(BJ)": 2.3, "CCSD(T)": 2.29}, {"member": "e⁻ + PHF2 → PF2⁻ + H", "ωB97M-V": 2.39, "PBE0-D3(BJ)": 2.36, "r²SCAN-D4": 2.42, "B2GP-PLYP-D3(BJ)": 2.41, "CCSD(T)": 2.44}], "agreement": {"margin": 0.05, "all methods": {"on_each_member's_sign": {"agree": 3, "disagree": 0}, "on_each_pair's_order": {"agree": 2, "disagree": 0, "too_close_to_tell": 1}}, "PBE0-D3(BJ) against ωB97M-V": {"on_each_member's_sign": {"agree": 3, "disagree": 0}, "on_each_pair's_order": {"agree": 2, "disagree": 0, "too_close_to_tell": 1}, "mean_difference": -0.0433, "mean_absolute_difference_as_percent_of_the_mean_size": 1.9, "mean_absolute_difference_in_changes_between_members_as_percent_of_their_mean_size": 27.3}, "r²SCAN-D4 against ωB97M-V": {"on_each_member's_sign": {"agree": 3, "disagree": 0}, "on_each_pair's_order": {"agree": 2, "disagree": 0, "too_close_to_tell": 1}, "mean_difference": -0.01, "mean_absolute_difference_as_percent_of_the_mean_size": 1.3, "mean_absolute_difference_in_changes_between_members_as_percent_of_their_mean_size": 72.7}, "B2GP-PLYP-D3(BJ) against ωB97M-V": {"on_each_member's_sign": {"agree": 3, "disagree": 0}, "on_each_pair's_order": {"agree": 2, "disagree": 0, "too_close_to_tell": 1}, "mean_difference": 0.0133, "mean_absolute_difference_as_percent_of_the_mean_size": 0.6, "mean_absolute_difference_in_changes_between_members_as_percent_of_their_mean_size": 18.2}, "CCSD(T) against ωB97M-V": {"on_each_member's_sign": {"agree": 3, "disagree": 0}, "on_each_pair's_order": {"agree": 2, "disagree": 0, "too_close_to_tell": 1}, "mean_difference": 0.01, "mean_absolute_difference_as_percent_of_the_mean_size": 1.3, "mean_absolute_difference_in_changes_between_members_as_percent_of_their_mean_size": 72.7}}}]}